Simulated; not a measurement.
{"formula": "SbTeCl", "space_group": "P3m1", "property": "effective masses", "method": {"name": "r²SCAN+rVV10 without spin–orbit coupling or phonons, as the bare bands' conductivity masses, averaged over each edge's carriers at 300 K", "program": "The DFT code and BoltzTraP2 26.3.1", "known_error": "In our tests against HSE06 with spin–orbit coupling, r²SCAN's mean masses were 8% off for the electrons of 12 semiconductors and 13% off for the holes of nine, which were mostly too light."}, "notes": ["A carrier's mass is the harmonic mean over directions.", "The distance to the next band is the least at one k-point, among the states within 0.1 eV of the edge.", "Spin–orbit coupling on its heavy atoms can change the masses markedly.", "The remaining notes are on the crystal's structure and ground state.", "The gap in r²SCAN+rVV10 is typically 20 to 30% too narrow, by our tests.", "With spin–orbit coupling a gap in r²SCAN+rVV10 is usually too narrow, so it needn't be nearer the real one than the gap without."], "structure": {"cell": {"a": 4.148, "c": 6.27}, "sites": [["Sb", "1a", 0, 0, 0], ["Te", "1b", "1/3", "2/3", 0.2738], ["Cl", "1c", "2/3", "1/3", 0.7315]], "relaxed_in": "r²SCAN+rVV10", "starting_structure": "a calculated one, made by putting other elements into a structure from the Materials Project or the Crystallography Open Database and relaxing it with the learned potential PET-OMat"}, "values": {"electron_mass_mₑ": 0.2, "electron_masses_by_direction_mₑ": {"in the ab plane": 0.15, "along c": 0.69}, "electron_density_of_states_mass_mₑ": 0.23, "effective_density_of_conduction_states_at_300_K_per_cm3": 2.8e+18, "conduction_bottom_at": "A", "distance_to_the_next_conduction_band_eV": 0.7, "hole_mass_mₑ": 0.71, "hole_masses_by_direction_mₑ": {"in the ab plane": 0.95, "along c": 0.48}, "hole_density_of_states_mass_mₑ": 0.81, "effective_density_of_valence_states_at_300_K_per_cm3": 1.8e+19, "valence_top_at": "A", "distance_to_the_next_valence_band_eV": 0.92}, "ground_state": {"method": "r²SCAN+rVV10", "program": "dft", "energy_above_hull_meV_per_atom": 4, "magnetic_order": "none"}, "run_times": {"this_property": ["r²SCAN+rVV10 single point with band energies, 5 runs (3 atoms, 144 k-points): from 9 s (bands at 80 k-points) to 13 s (bands at 320 k-points) on 4 vCPUs (Intel Xeon), summing to 58 s.", "BoltzTraP2, band interpolation and Boltzmann transport (3 atoms, 2 bands, 479 irreducible k-points): 8 s on 4 vCPUs (AMD EPYC).", "Together these used 4.4 vCPU-minutes."]}}